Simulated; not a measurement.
{"series": "added HF, on Ge(110), with one H on each top Ge atom", "what_changes": "the coverage", "about": "These values are gathered from the members' own records, and the series may have further members that aren't given here. A pair of members is compared in the methods that have both. The methods disagree on it if two put it in opposite orders, each by more than any stated margin, and it's otherwise too close to tell if one is within that margin. Signs are counted likewise. A percentage is null where the mean size is within the margin. Agreement between methods doesn't show that they're right.", "quantities": [{"quantity": "the mean energy of HF(g) → HF(surface, split or whole), in eV", "methods_and_checks": ["r²SCAN+rVV10, on the lowest structures that a search on learned potentials and DFT's relaxations found. A mean or a change counts from the starting surface. RPBE, rev-vdW-DF2 and HSE06 are single points on the r²SCAN+rVV10 structures and lattice, and of those only rev-vdW-DF2 has dispersion. The cell keeps the untreated lattice, so a modified layer can be strained. Energies have no zero-point, thermal or spin–orbit terms, and none is a barrier. Against measurements, r²SCAN+rVV10 overbound atoms on metals by a mean 12% of their bonds (28% for halogens), where RPBE erred by 5%, and its shifts of levels were off by 38%. Both missed our marks. No binding energy was checked on a semiconductor."], "members": [{"member": "0.7 per nm², or 1/6 for each (1×1) cell of the unreconstructed face", "note": "Back bonds broken in the cell: 1. Added atoms that lie beneath a neighbour: 0. Atoms other than H, N, O, S and halogens that lie over 1.2 Å from the starting places that they best match: 1 Ge (up to 1.4 Å). Still whole: 0 of the 1 HF. A whole HF that only dispersion holds didn't count, and would probably be lower.", "r²SCAN+rVV10": 0.13, "RPBE": 0.36, "rev-vdW-DF2": 0.17, "HSE06": 0.33}, {"member": "1.5 per nm², or 1/3 for each (1×1) cell of the unreconstructed face", "note": "Back bonds broken in the cell: 1. Added atoms that lie beneath a neighbour, other than H on N, O or a halogen: 0. Atoms other than H, N, O, S and halogens that lie over 1.2 Å from the starting places that they best match: 1 Ge (up to 1.4 Å). Still whole: 1 of the 2 HF. A whole HF that only dispersion holds didn't count, and might be lower.", "r²SCAN+rVV10": -0.17, "RPBE": 0.03, "rev-vdW-DF2": -0.15, "HSE06": -0.02}, {"member": "2.2 per nm², or 1/2 for each (1×1) cell of the unreconstructed face", "note": "Back bonds broken in the cell: 1. Added atoms that lie beneath a neighbour, other than H on N, O or a halogen: 0. Atoms other than H, N, O, S and halogens that lie over 1.2 Å from the starting places that they best match: 1 Ge (up to 1.3 Å). Still whole: 2 of the 3 HF. A whole HF that only dispersion holds didn't count, and might be lower.", "r²SCAN+rVV10": -0.29, "RPBE": -0.08, "rev-vdW-DF2": -0.26, "HSE06": -0.15}, {"member": "2.9 per nm², or 2/3 for each (1×1) cell of the unreconstructed face", "note": "Back bonds broken in the cell: 1. Added atoms that lie beneath a neighbour, other than H on N, O or a halogen: 0. Atoms other than H, N, O, S and halogens that lie over 1.2 Å from the starting places that they best match: 1 Ge (up to 1.3 Å). Still whole: 3 of the 4 HF. A whole HF that only dispersion holds didn't count, and might be lower.", "r²SCAN+rVV10": -0.34, "RPBE": -0.12, "rev-vdW-DF2": -0.31, "HSE06": -0.21}, {"member": "4.4 per nm², or 1 for each (1×1) cell of the unreconstructed face", "note": "Back bonds broken in the cell: 1. Added atoms that lie beneath a neighbour, other than H on N, O or a halogen: 0. Atoms other than H, N, O, S and halogens that lie over 1.2 Å from the starting places that they best match: 1 Ge (up to 1.2 Å). Still whole: 5 of the 6 HF. A whole HF that only dispersion holds didn't count, and might be lower.", "r²SCAN+rVV10": -0.37, "RPBE": -0.14, "rev-vdW-DF2": -0.33, "HSE06": -0.23}], "agreement": {"margin": 0.03, "all methods": {"on_each_member's_sign": {"agree": 4, "disagree": 0, "too_close_to_tell": 1}, "on_each_pair's_order": {"agree": 9, "disagree": 0, "too_close_to_tell": 1}}, "RPBE against r²SCAN+rVV10": {"on_each_member's_sign": {"agree": 4, "disagree": 0, "too_close_to_tell": 1}, "on_each_pair's_order": {"agree": 9, "disagree": 0, "too_close_to_tell": 1}, "mean_difference": 0.218, "mean_absolute_difference_as_percent_of_the_mean_size": 83.8, "mean_absolute_difference_in_changes_between_members_as_percent_of_their_mean_size": 6.8}, "rev-vdW-DF2 against r²SCAN+rVV10": {"on_each_member's_sign": {"agree": 5, "disagree": 0}, "on_each_pair's_order": {"agree": 9, "disagree": 0, "too_close_to_tell": 1}, "mean_difference": 0.032, "mean_absolute_difference_as_percent_of_the_mean_size": 12.3, "mean_absolute_difference_in_changes_between_members_as_percent_of_their_mean_size": 4.3}, "HSE06 against r²SCAN+rVV10": {"on_each_member's_sign": {"agree": 4, "disagree": 0, "too_close_to_tell": 1}, "on_each_pair's_order": {"agree": 9, "disagree": 0, "too_close_to_tell": 1}, "mean_difference": 0.152, "mean_absolute_difference_as_percent_of_the_mean_size": 58.5, "mean_absolute_difference_in_changes_between_members_as_percent_of_their_mean_size": 12.8}}}, {"quantity": "the rise of the vacuum level over the slab's inside, in eV", "methods_and_checks": ["r²SCAN+rVV10, on the lowest structures that a search on learned potentials and DFT's relaxations found. A mean or a change counts from the starting surface. RPBE, rev-vdW-DF2 and HSE06 are single points on the r²SCAN+rVV10 structures and lattice, and of those only rev-vdW-DF2 has dispersion. The cell keeps the untreated lattice, so a modified layer can be strained. Energies have no zero-point, thermal or spin–orbit terms, and none is a barrier. Against measurements, r²SCAN+rVV10 overbound atoms on metals by a mean 12% of their bonds (28% for halogens), where RPBE erred by 5%, and its shifts of levels were off by 38%. Both missed our marks. No binding energy was checked on a semiconductor. A rebuilt layer's shift of levels depends on the structure that its search ended in, which all the methods share. In 76 such layers a second search moved it by a mean 22% (0.24 eV) in r²SCAN+rVV10, and by up to 2 eV, with a change of sign. It moved 78 plain overlayers' shifts by a mean 4%, and seven of those by 0.05 to 0.5 eV."], "members": [{"member": "0.7 per nm², or 1/6 for each (1×1) cell of the unreconstructed face", "RPBE": 0.41, "rev-vdW-DF2": 0.42, "HSE06": 0.45}, {"member": "1.5 per nm², or 1/3 for each (1×1) cell of the unreconstructed face", "r²SCAN+rVV10": 0.63, "RPBE": 0.61, "rev-vdW-DF2": 0.62, "HSE06": 0.65}, {"member": "2.2 per nm², or 1/2 for each (1×1) cell of the unreconstructed face", "r²SCAN+rVV10": 0.66, "RPBE": 0.64, "rev-vdW-DF2": 0.64, "HSE06": 0.67}, {"member": "2.9 per nm², or 2/3 for each (1×1) cell of the unreconstructed face", "r²SCAN+rVV10": 0.68, "RPBE": 0.66, "rev-vdW-DF2": 0.66, "HSE06": 0.7}, {"member": "4.4 per nm², or 1 for each (1×1) cell of the unreconstructed face", "r²SCAN+rVV10": 0.63, "RPBE": 0.61, "rev-vdW-DF2": 0.61, "HSE06": 0.64}]}]}